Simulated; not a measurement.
{"formula": "Ba2Sr(BO3)2", "space_group": "R-3m", "property": "band gap", "method": {"name": "HSE06, without phonons or spin–orbit coupling, but for the values that name the coupling", "program": "dft"}, "caution": "The crystal's structure or ground state is in some doubt; see the notes after the results.", "values": {"band_gap_eV": 5.21, "gap_type": "direct", "valence_top_at": "Γ", "conduction_bottom_at": "Γ", "least_direct_gap_eV": 5.21, "band_gap_with_spin_orbit_eV": 5.21}, "structure": {"cell": {"a": 5.517, "c": 18.761}, "sites": [["Ba", "6c", 0, 0, 0.2111], ["Sr", "3a", 0, 0, 0], ["B", "6c", 0, 0, 0.4231], ["O", "18h", 0.1449, 0.8551, 0.5771]], "relaxed_in": "r²SCAN", "starting_structure": "a calculated one from the Open Quantum Materials Database"}, "ground_state": {"method": "r²SCAN", "program": "dft", "energy_above_hull_meV_per_atom": 7, "band_gap_eV": 4.17, "magnetic_order": "none"}, "notes_on_the_results": {"notes": ["Spin–orbit coupling doesn't change the gap in r²SCAN on this structure, and so is taken not to change HSE06's.", "The remaining notes are on the crystal's structure and ground state.", "The crystal lies 7 meV per atom above another structure of this formula, one from OQMD in space group C2/m."], "on_the_method": {"known_error": "In our tests on crystals other than halides to which it gave 4 to 6 eV, HSE06 missed 14 measured band gaps by 0.4 eV on average, nearly always too narrow, and 28 edges of absorption by as much, either way."}}, "run_times": {"this_property": ["HSE06 single point with band energies (11 atoms, 36 k-points, bands at 2 k-points): 10 s on 16 vCPUs (AMD EPYC).", "r²SCAN+SOC single point with band energies (11 atoms, 4×4×4 k-mesh, with a search for the band edges over many further k-points): 7 s on 16 vCPUs (AMD EPYC).", "Together these used 4.5 vCPU-minutes.", "Of these, the runs added for a study of the band edges with spin–orbit coupling (methods run: r²SCAN+SOC) used 1.9 vCPU-minutes.", "A calculation may also rest on runs that weren't added for it."]}}